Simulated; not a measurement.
{"step": "Rh(acac)(CO)2* → Rh(CH3C(O)CHC(CH2)O)(CO)2* + H*", "covered_by": "CO*, 12 in the cell, or 7.6 a nm²", "abbreviations": {"acac": "acetylacetonate, C5H7O2"}, "face": "Rh(111)", "about": "Part of a network of reactions for the thermal atomic layer deposition of Rh on itself. The slab was cut from the crystal at rev-vdW-DF2's lattice (a = 3.811 Å), and is 6.6 Å thick, with its lowest 50% of atoms held. In rev-vdW-DF2's tests of this slab with Cl, CO and an adatom, a finer k-mesh than the energies' moved an energy of adsorption by up to 0.01 eV (0.6%), a wider cell (where the site was the same) by 0.04 eV (2.1%), and more held layers by 0.06 eV (3.0%), where the percentages are of those energies' mean size. The clean slab has no moment in rev-vdW-DF2, but r²SCAN+rVV10 has a magnetic state that is 3 meV an atom lower, which isn't used.", "method": "Plane-wave PAW DFT in our DFT code. rev-vdW-DF2 made the structures and vibrations, from starts that learned potentials proposed, and r²SCAN+rVV10, optB88-vdW and RPBE are single points on those structures. optB88-vdW is close kin to rev-vdW-DF2, so their agreement shows little. RPBE has no dispersion, so it binds large fragments too weakly, to the slab and to each other. A star marks what is adsorbed. Energies are electronic, with no zero-point energy unless they say so. PET-MAD ran with D3 dispersion. The slab is Rh100, with its lowest 50 atoms held, in a cell of 1.57 nm² by 25 Å, with a dipole correction. Its k-mesh is 2×2 shifted for structures and 3×3 for energies, which are extrapolated from a Gaussian smearing of 0.2 eV. Each energy had a search for lower electronic states. rev-vdW-DF2's also tested for a magnet, and the other methods have spin only where it found one. In a bond or a structure the slab's atoms are marked (s) and the layer's (l), and z is from the slab's highest atom under the layer alone. Atoms count as bonded within 1.22 times the sum of their covalent radii plus 0.1 Å, and hollows of different stacking aren't told apart. Wavenumbers are with the slab held still, so by the reduced mass the stretch of a bond to one of its atoms is too low, by up to about half where that atom is much the lighter. The layer is held still too, so the stretch of a heavy atom's bond to one of its light atoms can be several times too low. The layer's copies are spectators, and whatever the equation names is added to them. Every structure has that same count, which stay whole on the slab but are arranged anew, and its energy is taken against the layer alone, as its own search arranged it, which needn't be the lowest way. What is added can squeeze the spectators into the rest of a small cell, which can cost more than on a wide face at this coverage. Only a metal atom that is added, bare or in a complex, may bond to spectators, and not if one of its ligands is their like. Any other bond to one counts as another species, and so as another step. Whether such a layer would form, or last at a process's temperature, isn't tested here. Each reactant and product is at its lowest found, in a cell of its own with the whole layer. But Rh(acac)(CO)2* was sought by landing the free molecule, so a lower form may lie behind a barrier. A path may pass through such a form, and the values still count from the given one.", "the_layer_alone_in_rev-vdW-DF2": {"copies_by_their_bonds": {"C to 3 Rh": 9, "C to 1 Rh": 3}}, "search": "The learned potential PET-MAD began 18 scans and 40 guesses with the bonds half made, tried tops in 64 further arrangements of the spectators, and refined the lowest. Another search began from a low pose of Rh(acac)(CO)2* that DFT had relaxed, and DFT also tried pulling that apart. DFT tried only the lowest few paths, and a lower one may exist. Moves between sites, of the spectators too, are taken to be faster than the step.", "known_errors": ["Against 15 barriers of small molecules on Ru, Rh, Ir and NiAl, derived from measurements (three are those of functionals that match molecular beams, one of them RPBE), the mean absolute error was 0.41 eV (46% of the mean size) in rev-vdW-DF2, 0.50 (55%) in r²SCAN+rVV10, 0.35 (39%) in optB88-vdW and 0.16 (18%) in RPBE. On average rev-vdW-DF2 put the 7 from the gas 0.56 eV (77%) too low, the 5 splittings on the surface 0.29 eV (31%) too low and the 3 recombinations 0.28 eV (22%) too high. In rev-vdW-DF2, 29 differences between them of over 0.2 eV (0.87 on average) were 58% off, and 86% had the right sign. So rev-vdW-DF2 missed our pass mark (0.2 eV and 25%, with differences under 50% off and 85% right in sign). RPBE met it. Trends between faces are barely tested. No measured case had a halogen, a precursor or a large ligand, or was on Mo or a silicide.", "In all 26 whole reactions that were checked against tabulated enthalpies (of metal halides, carbonyls and RuO₄), all four methods put the way from the gaseous precursor to the film too far uphill, by a mean 1.6 to 1.9 eV a molecule (47% to 57% of the mean size). Their spread doesn't show this error, and how it's shared among the steps is unknown.", "That check is of clean faces. Among spectators only two values were checked, water's binding among O on Ru and CO's barrier to burning among O on Rh (with 0.44 of a layer, against the measured 0.5), and the mean absolute error was 0.18 eV (20% of the mean size) in rev-vdW-DF2, 0.33 (37%) in r²SCAN+rVV10, 0.18 (21%) in optB88-vdW and 0.27 (30%) in RPBE. These are too few for a pass.", "A lower arrangement may exist. A fragment that is no step's reactant has seldom had such a start.", "Of 161 random states and tops on covered faces, a search twice as long from another seed found one lower by over 0.1 eV for 29 (18%), by 1.12 eV at most, and only a higher one for 25. It found one for 1 of the 2 that had none.", "In 14 random cases with no spin in the narrower cells, VASP's r²SCAN+rVV10 gave the saddles' heights over their two ends within 0.008 eV of this program's on average (1.0% of their mean size), and 0.04 eV at worst."], "outcome": "The top is a saddle that was converged on DFT's forces, with a negative curvature along its mode. DFT relaxations from its two sides gave the structures before and after it. Those could stop at 0.05 eV/Å, so either may be a shelf and no true minimum.", "top_above_the_reactants_eV": {"covered": {"rev-vdW-DF2": 0.95, "r²SCAN+rVV10": 0.63, "optB88-vdW": 1.1, "RPBE": 2.41, "range": "1.78 eV, 140% of their mean size (0.47 eV without RPBE)"}, "clean": {"rev-vdW-DF2": 0.35, "r²SCAN+rVV10": 0.33, "optB88-vdW": 0.43, "RPBE": 0.42}}, "top_above_the_free_molecule_eV": {"covered": {"rev-vdW-DF2": -1.43, "r²SCAN+rVV10": -2.34, "optB88-vdW": -1.44, "RPBE": 2.61, "range": "4.95 eV, 253% of their mean size (0.91 eV without RPBE)", "signs": "differ, but only by RPBE's"}, "clean": {"rev-vdW-DF2": -2.92, "r²SCAN+rVV10": -3.62, "optB88-vdW": -2.84, "RPBE": -0.25}}, "rise_of_the_top_from_the_clean_face_eV": {"rev-vdW-DF2": 1.49, "r²SCAN+rVV10": 1.28, "optB88-vdW": 1.4, "RPBE": 2.86, "range": "1.58 eV, 90% of their mean size (0.21 eV without RPBE)", "signs": "agree"}, "entrance": "PET-MAD pressed the molecule through the layer onto the slab and lifted it off in several ways, and DFT relaxed only the highest point of the lowest one or two, with the height of its centre held and springs that keep its bonds from stretching far, which can raise it. A point whose layer then moved by over 0.8 Å is passed over, so the easiest way in may be lower. It lay 3.5 Å from the slab, and at -0.12 eV against the free molecule in rev-vdW-DF2. So no clear barrier over the gas was seen, but the potential may hide one further in. The layer moved by up to 0.8 Å in that relaxation, so a point further in may lie higher.", "rates": {"about": "By transition-state theory, at kT/h over the highest in free energy of the top and the two sides, with no tunnelling, diffusion or count of equivalent paths. Where two fragments meet, a constant is per site, and is to be multiplied by both coverages. The adsorbate's atoms vibrate harmonically on a rigid slab, with imaginary modes and those under 50 cm⁻¹ raised to that, which understates the entropy of what is loosely bound. They leave out the layer's own vibrations and the entropy of its arrangements. The products apart have no energy here, so no rise to them is counted.", "°C": [200, 300, 400], "forward": {"rev-vdW-DF2_zero_point_change_to_the_top_eV": -0.14, "rev-vdW-DF2_prefactor_over_the_top_at_300_°C_per_s": "9.9e+10", "log10_rate_constant_per_s": {"rev-vdW-DF2": [2.3, 3.8, 4.9], "r²SCAN+rVV10": [5.8, 6.7, 7.3], "optB88-vdW": [0.7, 2.5, 3.8], "RPBE": [-13.3, -9.0, -6.0], "range": [19.1, 15.7, 13.3], "range_without_RPBE": [5.1, 4.2, 3.5]}}, "from_the_gas": {"about": "Of an ideal gas that is trapped at every collision, and then either leaves or takes this step, on 15 sites a nm². It assumes a free way to where the path begins, which may be a ready hole in the layer, so the real chance may be orders of magnitude lower.", "collisions_per_site_and_s_at_10_Pa": [5000.0, 4600.0, 4200.0], "log10_chance_per_collision_if_the_way_in_is_free": {"rev-vdW-DF2": [0.0, 0.0, 0.0], "r²SCAN+rVV10": [0.0, 0.0, 0.0], "optB88-vdW": [0.0, 0.0, 0.0], "RPBE": [-35.3, -30.5, -27.1], "range": [35.3, 30.5, 27.1], "range_without_RPBE": [0.0, 0.0, 0.0]}}}, "in_rev-vdW-DF2": {"apart": {"Rh(acac)(CO)2*": "Rh to 3 Rh; C to 1 Rh (×2)"}, "along_the_path": {"before": {"eV_against_the_top_on_the_structures_mesh": -0.19, "parting_C2–H4_Å": 1.11, "bonded": "Rh to 2 Rh; O to 1 Rh; C to 1 Rh (×2)"}, "top": {"eV_against_the_top_on_the_structures_mesh": 0.0, "parting_C2–H4_Å": 1.45, "bonded": "Rh to 2 Rh; C to 1 Rh (×4); H to 2 Rh; O to 1 Rh"}, "after": {"eV_against_the_top_on_the_structures_mesh": -0.33, "parting_C2–H4_Å": 2.18, "bonded": "Rh to 2 Rh; C to 1 Rh (×4); H to 3 Rh; O to 1 Rh"}}, "at_the_top": {"bonds_to_the_slab_Å": {"Rh1–Rh(s)": [2.68, 2.73], "C2–Rh(s)": [2.28], "H4–Rh(s)": [1.71, 2.01], "C6–Rh(s)": [2.49], "O7–Rh(s)": [2.14], "C8–Rh(s)": [2.22], "C16–Rh(s)": [1.93]}, "own_bonds_Å": {"C2–C6": 1.45, "Rh1–O7": 2.06, "C6–O7": 1.33, "C6–C8": 1.45, "C8–C10": 1.46, "C10–C11": 1.49, "Rh1–O15": 2.06, "C10–O15": 1.26, "Rh1–C16": 2.09, "C16–O17": 1.17, "Rh1–C18": 1.84, "C18–O19": 1.15}, "bader_charge_e": 0.09, "bader_charges_e": {"Rh1": 0.69, "C2": -0.11, "C6": 0.58, "O7": -1.04, "C8": -0.1, "C10": 0.82, "C11": 0.02, "O15": -1.06, "C16": 0.84, "O17": -1.05, "C18": 1.01, "O19": -1.05}, "work_function_eV": {"the_layer_alone": 6.87, "with_it": 6.0}, "wavenumbers_cm-1": "751i 73 88 98 113 118 137 140 144 161 185 218 225 258 267 288 331 356 369 386 404 414 431 450 453 510 538 550 592 632 690 833 903 918 971 981 999 1071 1098 1167 1224 1294 1331 1380 1398 1402 1411 1511 1562 1839 2037 2947 2976 3025 3081 3089 3091", "to_the_nearest_spectators_Å": ["H3–O(l) 2.26", "H9–O(l) 2.29", "H4–C(l) 2.57"], "structure_Å": "Rh1 0.00 0.00 2.26; C2 -0.73 -4.25 2.24; H3 -1.53 -4.84 2.71; H4 -0.22 -5.13 1.21; H5 0.25 -4.40 2.72; C6 -1.02 -2.85 2.03; O7 0.04 -2.04 1.94; C8 -2.36 -2.31 2.19; H9 -3.09 -3.09 2.39; C10 -2.59 -1.17 3.07; C11 -3.84 -1.14 3.88; H12 -3.82 -1.99 4.58; H13 -4.72 -1.30 3.24; H14 -3.93 -0.20 4.42; O15 -1.75 -0.25 3.30; C16 2.06 -0.07 1.93; O17 2.82 -0.29 2.80; C18 0.12 1.69 2.97; O19 0.18 2.61 3.67; Rh(s) 1.63 0.32 0.09; Rh(s) -1.10 0.36 -0.17; Rh(s) -1.07 -4.27 -0.01; Rh(s) 0.28 -6.67 0.03; Rh(s) 0.25 -1.97 -0.20; Rh(s) -2.46 -1.95 0.00; O(l) -3.58 -5.78 2.54; O(l) -5.35 -3.48 2.45; C(l) -1.12 -7.53 1.41"}}, "notes": ["In RPBE the reactant lies above the free molecule at this structure, so barriers and rates from that state mean little there."], "run_times": ["a search for a fragment's layers with the learned potential PET-MAD (162 atoms): 3,281 s on 16 vCPUs (AMD EPYC).", "anneals by molecular dynamics, and relaxations with a learned potential, and not DFT (124 atoms): 139 s on one shared H100.", "relaxations with a learned potential, and not DFT (124 atoms): 2 s on one shared H100.", "rev-vdW-DF2 relaxation of a slab in our DFT code, 4 runs (124 atoms): 182 to 451 s each on 16 vCPUs (AMD EPYC, Intel Xeon).", "rev-vdW-DF2 single point on a slab in our DFT code, with a search for lower electronic states, 2 runs (124 atoms): 210 to 1,522 s each on 16 vCPUs (Intel Xeon).", "a search for a fragment's poses with the learned potential PET-MAD (119 atoms): 940 s on 16 vCPUs (AMD EPYC).", "a search for a step's saddles with the learned potential PET-MAD, 3 runs (119 to 143 atoms): 1,053 to 2,471 s each on 16 vCPUs (AMD EPYC, Intel Xeon).", "a search for a fragment's poses among spectators with the learned potential PET-MAD (143 atoms): 1,768 s on 16 vCPUs (AMD EPYC).", "rev-vdW-DF2 search for a saddle and its ends in our DFT code, with the learned potential PET-MAD choosing the steps, 3 runs (143 atoms): 5,275 to 7,115 s each on 16 vCPUs (Intel Xeon).", "r²SCAN+rVV10 single point on a slab in our DFT code, with a search for lower electronic states, 2 runs (124 to 143 atoms): 574 to 1,051 s each on 16 vCPUs (AMD EPYC, Intel Xeon).", "optB88-vdW single point on a slab in our DFT code, with a search for lower electronic states, 2 runs (124 to 143 atoms): 219 to 226 s each on 16 vCPUs (AMD EPYC).", "RPBE single point on a slab in our DFT code, with a search for lower electronic states, 2 runs (124 to 143 atoms): 93 to 290 s each on 16 vCPUs (AMD EPYC, Intel Xeon).", "a run of our DFT code that needed more memory (143 atoms): 1,384 s on 16 vCPUs (AMD EPYC).", "rev-vdW-DF2 single point on a slab in our DFT code, with a search for lower electronic states (143 atoms): 790 s on 32 vCPUs (AMD EPYC).", "rev-vdW-DF2 force constants of an adsorbate by finite differences in our DFT code, 4 runs (143 atoms): 1,428 to 3,230 s each on 16 vCPUs (AMD EPYC, Intel Xeon)."]}